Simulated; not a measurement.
{"material": "amorphous Hf₅₈Sr₃₁Ta₁₁ oxide", "nominal_atomic_percent": {"Hf": 21.13, "O": 63.57, "Sr": 11.29, "Ta": 4.01}, "how_its_cells_were_made": "The learned potential PET-MAD-S 1.6 cooled 6 melts of about 99 atoms (starting temperature 4300 to 4500 K) at 94 to 99 K/ps, with its pressure corrected to DFT's, to 45% of their starting temperature, and then to 300 K in a few ps. VASP, in r²SCAN+rVV10 without spin, then relaxed each glass's atoms and volume at 0 K. Springs kept the hot anions from pairing. So fast a quench leaves more disorder than a real glass has, and the composition may really crystallise or unmix.", "cell": "Number 6 of 6. One cell's values scatter about the glass's.", "atoms_in_the_cell": {"Hf": 21, "O": 63, "Sr": 11, "Ta": 4}, "structure": {"method": "A learned potential's quench, last relaxed in r²SCAN+rVV10 by our DFT code.", "cubic_cell_side_angstrom": 11.084, "positions_angstrom": {"Hf": [[9.67, 4.7, 4.07], [1.76, 2.08, 5.4], [4.61, 2.1, 3.86], [4.47, 3.05, 0.54], [6.22, 3.17, 6.55], [8.59, 6.19, 7.56], [9.79, 5.65, 0.14], [7.03, 8.16, 10.4], [3.29, 8.69, 9.51], [10.74, 2.17, 10.58], [7.67, 6.53, 2.24], [7.53, 3.15, 1.96], [3.53, 2.82, 8.48], [1.93, 5.12, 5.21], [1.55, 11.06, 8.1], [4.5, 6.23, 0.4], [4.62, 0.19, 6.62], [6.53, 8.78, 6.87], [5.0, 5.41, 3.68], [5.08, 5.75, 8.4], [1.18, 4.61, 1.47]], "O": [[7.64, 7.91, 8.45], [7.83, 9.98, 10.48], [8.0, 2.37, 6.68], [2.82, 8.67, 3.43], [3.12, 8.02, 0.53], [9.18, 2.39, 1.03], [10.33, 7.15, 7.89], [5.74, 1.42, 5.49], [3.92, 1.75, 1.98], [5.21, 9.6, 5.5], [5.29, 1.91, 8.01], [10.89, 9.88, 8.13], [5.47, 4.5, 1.78], [9.27, 6.72, 3.64], [0.39, 1.14, 6.51], [0.36, 3.82, 4.72], [6.49, 1.79, 2.99], [5.21, 9.02, 10.16], [5.04, 7.51, 7.46], [10.48, 8.65, 5.26], [3.35, 0.75, 4.79], [9.23, 2.68, 3.55], [1.11, 1.65, 9.27], [1.54, 5.91, 3.1], [6.37, 2.41, 0.32], [3.68, 1.73, 10.26], [0.88, 2.61, 1.41], [9.77, 0.01, 3.12], [9.28, 2.02, 9.29], [0.9, 1.39, 3.66], [9.34, 5.08, 6.06], [0.66, 8.85, 2.0], [2.91, 1.38, 7.15], [1.61, 9.77, 6.32], [10.88, 0.53, 0.75], [5.65, 3.79, 4.72], [0.73, 6.42, 0.53], [7.99, 4.94, 0.77], [3.59, 10.13, 8.01], [6.89, 4.92, 7.64], [8.1, 9.79, 5.81], [7.92, 8.84, 3.02], [1.87, 7.95, 8.21], [1.8, 3.87, 6.97], [6.32, 10.55, 7.74], [7.74, 4.73, 3.29], [3.05, 3.43, 4.31], [3.73, 5.97, 5.08], [9.23, 5.27, 9.28], [7.74, 7.29, 5.92], [4.65, 4.11, 9.79], [10.29, 4.85, 2.05], [1.21, 6.76, 6.02], [6.13, 6.2, 10.06], [1.98, 10.12, 9.95], [3.54, 6.52, 9.6], [3.94, 6.57, 2.34], [4.4, 4.21, 7.26], [3.06, 4.63, 0.7], [6.27, 6.87, 3.73], [0.14, 4.17, 10.61], [8.77, 7.39, 0.52], [6.16, 7.45, 1.13]], "Sr": [[5.8, 0.3, 9.99], [8.76, 10.96, 8.25], [9.59, 9.63, 1.13], [2.21, 0.42, 0.76], [3.33, 8.14, 5.89], [7.44, 3.68, 9.72], [1.23, 5.75, 8.93], [7.98, 0.87, 4.7], [0.93, 10.14, 4.09], [10.27, 3.09, 7.26], [5.23, 8.88, 2.93]], "Ta": [[10.49, 1.61, 2.47], [2.02, 7.59, 2.09], [8.72, 8.33, 4.66], [0.39, 8.39, 7.02]]}}, "density": {"method": "The volume that VASP's r²SCAN+rVV10 gave after the learned potential's quench.", "known_error": "It was 4% from the measured density (root mean square) in 45 oxide glasses and dense films.", "g_per_cm3": 7.86}, "thermal_conductivity": {"method": "Calculated by the harmonic theory of Allen and Feldman, in r²SCAN+rVV10 without spin, by our plane-wave PAW DFT code. That relaxed the cell's atoms again at its volume, to 0.003 eV/Å, and found its force constants by perturbation theory, at 500 eV and Γ. They were interpolated to 4×4×4 wavevectors, with the long-ranged forces of the Born charges. A mode's diffusivity sums its couplings to the others by the heat flux, and we gave that sum's delta function a Gaussian's standard deviation of 1 meV, which is four spacings of the lower half of the modes. The modes have Bose–Einstein statistics, and the structure is frozen at every temperature. Anharmonicity, the long free paths of sound waves, any electrons' heat and a film's interfaces are left out.", "known_error": "It usually reads low, and it failed its check on films. For about 55 bulk oxide glasses at room temperature, it gave a median 0.8 of the measured value, and 0.65 to 1.1 for eight in ten. About a quarter of those were measured as diffusivities, which we multiplied by our own heat capacities. For 19 oxide and nitride films the median was 0.8 too, but that range was 0.5 to 1.6, and it predicted the changes between one laboratory's films no better than assuming none. In–Zn and In–Ga–Zn oxides read 0.45 to 0.75, and no oxide of Hf or Zr could be checked. Other temperatures are nearly unchecked, and the cold values can be much lower still, as Si₃N₄'s was at 100 K.", "cautions": ["Some of these results are doubtful; see the notes after them."], "at_300_k_w_per_m_k": 0.738, "along_x_y_and_z_at_300_k_w_per_m_k": [0.735, 0.731, 0.749], "by_temperature_w_per_m_k": {"100 K": 0.393, "150 K": 0.525, "200 K": 0.622, "250 K": 0.69, "300 K": 0.738, "400 K": 0.797, "500 K": 0.83, "600 K": 0.849}, "notes_on_the_results": {"cautions": ["In this cell, some interpolated modes away from Γ are imaginary, and are left out."]}}, "dielectric_response": {"method": "Perturbation theory in r²SCAN+rVV10 by our DFT code, on a shifted 2×2×2 mesh, with the ions' part from the harmonic modes at Γ. One soft mode can dominate that part in a cell.", "known_error": "These weren't themselves checked against measurements. In 356 oxide cells both constants were a median 2% above those of a method in VASP, whose static constant erred by about 25% against measured oxides. That one was 1.6 to 1.8 times too high for five of nine films with much La or Zr, and only 0.4 to 0.6 of the four highest measured constants, those of Nb₂O₅, SrTa₂O₆, LaLuO₃ and a bismuth borate.", "electronic_dielectric_constant": 4.0, "static_dielectric_constant": 20.8, "mean_born_charges_e": {"Hf": 4.85, "O": -2.43, "Sr": 2.59, "Ta": 5.71}}, "run_times": ["r²SCAN+rVV10 relaxation, perturbation theory with a field and Allen–Feldman sums in our DFT code (99 atoms): 838 s on 16 vCPUs (AMD EPYC)."]}